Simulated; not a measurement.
{"formula": "Ba2NBr", "space_group": "R-3m", "property": "Seebeck coefficient against doping and temperature", "of": {"carriers": "electrons"}, "method": {"name": "Boltzmann equation at a constant relaxation time, on r²SCAN's bands with spin–orbit coupling and without rVV10", "program": "The DFT code and BoltzTraP2 26.3.1", "known_error": "In our only tests with gaps over 1 eV in r²SCAN, on three oxides and TiCoSb, whose gaps reach 2.2 eV, it fell short of all 14 measured coefficients, typically by a third."}, "notes": ["BoltzTraP2 interpolated the bands from 216 k-points that symmetry leaves distinct, and misses further points near the edges by about 1 meV.", "Each mass is that of one parabolic band with as many electrons and the same conductivity or Seebeck coefficient. Those are of the electrons alone, and count the undoped crystal's own among them.", "The values without an axis are for grains of all orientations side by side.", "While one sign of carrier conducts, the coefficient depends on how the relaxation time changes with energy, and not on its length. The second set of values has scattering in proportion to the density of states, which in doped crystals missed measurements by more, nearly always falling short, and sometimes had the wrong sign.", "The highest power factor is sought among the dopings of 10¹⁷ to 10²¹ per cm³ that give the coefficient the carriers' own sign, and leave the Fermi level within 0.5 eV of the gap.", "Doping only moves the Fermi level in the static crystal's bands, which is crude at 10²¹ per cm³. Phonon drag and polarons are left out, and whether the crystal can be so doped or so heated isn't calculated.", "The remaining notes are on the crystal's structure and ground state.", "A real form can lie above another if it is made at high pressure or temperature. DFT can also misrank two forms, as r²SCAN puts rutile above anatase, and hcp Co above bcc.", "The gap in r²SCAN+rVV10 is typically 20 to 30% too narrow, by our tests."], "caution": "Some of these results are doubtful; see the notes after them.", "values": {"net_doping_per_cm3": [1e+18, 1e+19, 1e+20, 1e+21], "seebeck_coefficient_microvolt_per_K": {"300 K": [-532, -335, -153, -42], "600 K": [-623, -425, -233, -80], "900 K": [-662, -478, -283, -112]}, "seebeck_coefficient_with_scattering_by_density_of_states_microvolt_per_K": {"300 K": [-482, -287, -115, -23], "600 K": [-573, -375, -187, -46], "900 K": [-619, -426, -233, -70]}, "seebeck_coefficient_by_axis_microvolt_per_K": {"a": {"300 K": [-533, -336, -154, -43], "600 K": [-624, -427, -234, -83], "900 K": [-664, -481, -287, -118]}, "c": {"300 K": [-530, -334, -151, -38], "600 K": [-618, -421, -228, -71], "900 K": [-657, -468, -273, -95]}}, "conductivity_over_relaxation_time_1e18_per_ohm_m_s": {"300 K": [0.049, 0.49, 4.9, 44], "600 K": [0.048, 0.48, 4.7, 43], "900 K": [0.048, 0.46, 4.5, 42]}, "conductivity_over_relaxation_time_by_axis_1e18_per_ohm_m_s": {"a": {"300 K": [0.053, 0.53, 5.2, 49], "600 K": [0.052, 0.52, 5.1, 48], "900 K": [0.053, 0.5, 5.0, 48]}, "c": {"300 K": [0.042, 0.42, 4.1, 35], "600 K": [0.04, 0.39, 3.9, 34], "900 K": [0.038, 0.37, 3.6, 31]}}, "undoped_seebeck_coefficient_microvolt_per_K": {"900 K": -559}, "undoped_seebeck_coefficient_with_scattering_by_density_of_states_microvolt_per_K": {"900 K": -724}, "undoped_seebeck_coefficient_by_axis_microvolt_per_K": {"a": {"900 K": -531}, "c": {"900 K": -643}}, "undoped_conductivity_over_relaxation_time_1e18_per_ohm_m_s": {"900 K": 0.011}, "undoped_conductivity_over_relaxation_time_by_axis_1e18_per_ohm_m_s": {"a": {"900 K": 0.012}, "c": {"900 K": 0.0081}}, "undoped_carriers_of_each_sign_per_cm3": {"900 K": 2e+17}, "fermi_level_above_the_conduction_band_bottom_eV": {"300 K": [-0.09, -0.03, 0.05, 0.25], "600 K": [-0.25, -0.12, 0.01, 0.24], "900 K": [-0.41, -0.24, -0.05, 0.23]}, "conductivity_mass_in_electron_masses": {"300 K": [0.57, 0.57, 0.58, 0.64], "600 K": [0.59, 0.59, 0.6, 0.65], "900 K": [0.62, 0.62, 0.62, 0.67]}, "seebeck_mass_in_electron_masses": {"300 K": [1.3, 1.3, 1.4, 1.4], "600 K": [1.4, 1.4, 1.4, 1.4], "900 K": [1.4, 1.4, 1.4, 1.4]}, "highest_power_factor_over_relaxation_time_1e10_W_per_m_K2_s": {"300 K": 12, "600 K": 32, "900 K": 55}, "doping_at_that_power_factor_per_cm3": {"300 K": 1e+20, "600 K": 4e+20, "900 K": 6e+20}, "seebeck_coefficient_at_that_power_factor_microvolt_per_K": {"300 K": -130, "600 K": -137, "900 K": -142}, "gap_of_these_bands_eV": 1.25}, "structure": {"cell": {"a": 4.11, "c": 23.607}, "sites": [["Ba", "6c", 0, 0, 0.2714], ["N", "3a", 0, 0, 0], ["Br", "3b", 0, 0, 0.5]], "relaxed_in": "r²SCAN+rVV10", "starting_structure": "a calculated one from the Materials Project"}, "ground_state": {"method": "r²SCAN+rVV10", "program": "dft", "energy_above_hull_meV_per_atom": 7, "magnetic_order": "none"}, "notes_on_the_results": {"notes": ["The undoped crystal's own electrons and holes change the coefficient by 10 μV/K or more up to 10¹⁸ per cm³ at 900 K, and the second set's often at heavier doping and lower temperature too. Those values hang on the gap, and on giving electrons and holes the same relaxation time. r²SCAN usually makes a gap too narrow. HSE06 gives these bands a gap of 1.90 eV.", "The bands have a gap of 1.25 eV, against a gap of 1.26 eV without spin–orbit coupling.", "Within 0.3 eV of their bottom, the conduction bands have minima at the zone-boundary point k = (0, 0.5, 1) (3 valleys). Here k is in the reciprocal axes of the conventional cell. Valleys with a barrier of under 15 meV between them count as one.", "The undoped values hang on the gap, and the coefficient above all on the assumption that electrons and holes have the same relaxation time. At 300 and 600 K the gap is too wide for the sums to give them.", "The remaining notes are on the crystal's structure and ground state.", "The crystal lies 7 meV per atom above another structure of this formula, one from our own calculations in space group P-3m1."]}, "run_times": {"this_property": ["r²SCAN single point, 2 runs (4 atoms): 4 s (100 k-points) and 7 s (392 k-points) on 4 vCPUs (AMD EPYC).", "r²SCAN single point with band energies, 2 runs (4 atoms, 100 k-points): 4 s (bands at 5 k-points) and 6 s (bands at 68 k-points) on 4 vCPUs (AMD EPYC).", "r²SCAN+SOC single point with band energies (4 atoms, 100 k-points, bands at 48 k-points): 10 s on 4 vCPUs (AMD EPYC).", "r²SCAN+SOC single point with band energies, 2 runs (4 atoms, 100 k-points): 7 s (bands at 75 k-points) and 8 s (bands at 125 k-points) on 16 vCPUs (AMD EPYC).", "BoltzTraP2, band interpolation and Boltzmann transport (4 atoms, 4 bands, 216 irreducible k-points): 5 s on 4 vCPUs (AMD EPYC).", "BoltzTraP2, band interpolation and search for valleys (4 atoms, 4 bands, 216 irreducible k-points): 4 s on 4 vCPUs (AMD EPYC).", "Together these used 6.7 vCPU-minutes."]}}